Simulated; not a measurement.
{"formula": "Pd5Pt", "space_group": "Cmmm", "property": "optical response and colour of a metal", "method": {"name": "r²SCAN", "program": "dft", "known_error": "In our tests on 21 metals, its reflectance near 633 nm missed the measured one by 4 percentage points in the median, but by 19 to 28 in copper, TiN and AuAl₂, and in an earlier test by 38 in VN."}, "notes": ["The spectrum is that of independent particles, without local fields or spin–orbit coupling. The free electrons' damping isn't calculated, but taken as 0.1 eV. The transitions between bands are smeared by 0.1 eV, and their lifetimes, which would smooth peaks and dips, are left out.", "A reflectance is a flat surface's at normal incidence, and the colour is that of its mirror reflection in daylight. They and ε are means over polarisations. The film is free-standing and has that mean ε, and the sunlight is AM1.5G. The sphere is far smaller than the wavelength, and a value for a range is a mean over photon energy.", "These are the figures of the magnetic order that is given, and can change much with that order. The plasma energy and colour can be far off if the moments are false.", "The lowest plasmon is taken as the first energy at which ε₁ rises through zero with an ε₂ under 2, or under 5 if that zero is sharp. The strongest peak of energy loss can lie far higher.", "The remaining notes are on the crystal's structure and ground state.", "The magnetic orders were compared without spin–orbit coupling, which is strong on Pt, and can change which is lowest."], "caution": "The crystal's structure or ground state is in some doubt; see the notes after the results.", "structure": {"cell": {"a": 3.908, "b": 11.779, "c": 3.912}, "sites": [["Pd", "2a", 0, 0, 0], ["Pd", "4i", 0, 0.3339, 0], ["Pd", "4j", 0, 0.1669, 0.5], ["Pt", "2c", 0.5, 0, 0.5]], "relaxed_in": "r²SCAN", "starting_structure": "a calculated one from the Alexandria database"}, "values": {"unscreened_plasma_energy_of_free_electrons_eV": 6.57, "least_unscreened_plasma_energy_over_polarisations_eV": 6.47, "polarisation_of_plasmon_and_onset": "none, as they are those of the mean ε", "lowest_plasmon_eV": 7.65, "interband_onset_eV": null, "reflectance_percent": {"450 nm": 69, "550 nm": 72, "633 nm": 75, "650 nm": 76}, "permittivity_at_633_nm": {"ε1": -19, "ε2": 19}, "interband_ε2": {"0.5 eV": 78, "0.75 eV": 56, "1 eV": 44, "1.25 eV": 36, "1.5 eV": 30, "2 eV": 18, "3 eV": 9.5, "5 eV": 4.6}, "plasmonic_quality_−ε1/ε2_at_633_nm": 0.99, "colour_CIELAB": {"L*": 88, "a*": 1, "b*": 2, "C*": 3}, "sunlight_absorbed_by_an_opaque_piece_percent": 23, "daylight_through_a_10_nm_film_percent": 21, "width_of_hyperbolic_range_eV": 0.0, "absorption_of_a_small_sphere_in_water_um2_per_um3": {"400 to 700 nm": 13, "700 to 1350 nm": 2.6}, "mean_interband_ε2_from_800_to_2500_nm": 46}, "ground_state": {"method": "r²SCAN", "program": "dft", "energy_above_hull_meV_per_atom": 4, "magnetic_order": "ferromagnetic"}, "notes_on_the_results": {"notes": ["The free electrons' plasma energy is 6.57 eV (6.7 along a, 6.5 along b and 6.5 along c). With the transitions between bands, the lowest plasmon lies at 7.65 eV, where the mean ε₁ rises through zero and ε₂, with the free electrons' part, is 2.0. By axis, the lowest plasmons are: 7.66 eV along a, 7.60 eV along b and 7.68 eV along c.", "The mean ε₂ of the transitions between bands is already over 1 at 0.3 eV, the lowest energy that is looked at, so no onset is given. A clear window, in which it stays under 1 just above the plasmon, is looked for only where the plasmon lies under 5 eV.", "The absorption of a small sphere of it in water has no strong, clear peak between 0.5 and 5 eV, but rises to 111 μm² per μm³ by 5 eV. The sphere's plasmon needs ε₁ near −3.5 and a small ε₂.", "From 7.61 eV to 7.67 eV, ε₁ is negative for one polarisation and positive for another. But to count as hyperbolic it has to be larger in size than ε₂ in both, and no such range is 0.05 eV wide. Within that stretch it comes nearest at 7.64 eV, where ε is −0.02 + 2.0i along a, 0.03 + 2.0i along b and −0.03 + 2.0i along c.", "The remaining notes are on the crystal's structure and ground state.", "DFT often gives a metal weak moments that the real one lacks, so this one's may not be real."]}, "run_times": {"this_property": ["r²SCAN single point with independent-particle optics (6 atoms, 972 k-points, 114 bands, k·p interpolation between the k-points, spin-polarised): 3.2 min on 4 vCPUs (Intel Xeon)."]}}